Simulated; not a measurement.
{"reaction": "[Bi(H₂O)₈]³⁺ + C₆H₅N₃ ⇌ [Bi(C₆H₅N₃)(H₂O)₇]³⁺ + H₂O", "what": "Binding of C₆H₅N₃, to give Bi(III) with 1 × benzotriazole, at a net charge of +3", "ligand": {"name": "benzotriazole", "as_a_neutral_molecule": "C₆H₅N₃", "SMILES_without_its_movable_protons,_and_with_its_donors_numbered": "c12ccccc1[n-:1][n:2][n:3]2"}, "about": "An equilibrium in water at 25 °C and infinite dilution, of the sort that decides what wet etches, cleans and polishes dissolve and keep in solution. A complex here has one central atom, and is given in its lowest form found, with whatever number of bound waters that has. Ions and ligands are crossed to fill series, so many of these species would really precipitate, polymerise or react further, or form too slowly to be seen, and none of that is considered.", "series": ["Binding of C₆H₅N₃, to give M(III) with 1 × benzotriazole, at a net charge of +3", "Binding of L, with a charge of 0, to give Bi(III) with 1 × L, at a net charge of +3", "Binding of C₆H₅N₃, to give Bi(III) with n × benzotriazole, at a net charge of +3"], "method": {"solvent": "There are two models of the water, both inside a continuum. The fuller one gives each solute 12 explicit outer waters, beyond any that are bound to its centre. The other has no outer waters. The continuum has no hydrogen bonds, and hydrates small or highly charged ions too weakly, so without outer waters a reaction that neutralises charge is often too favourable by many powers of ten.", "structures": "The learned potential OrbMol-v2, with a cheap continuum and corrections from DFT, searched the number of bound waters, the donors, the protons' places, the shape and the conformation. The lowest forms were then relaxed in B3LYP-D4 by PySCF, in C-PCM water with SMD's radii, with def2-SVP on H to F, def2-TZVP on heavier atoms (less the main groups' f functions), and diffuse functions on N, chalcogens and halogens. They were ranked by their free energy in ωB97M-V, the main method, less 8 kJ/mol for each bound water, which is our estimate of its gain from outer waters. The lowest was given outer waters, as were any close second and any likely form with one or two more bound waters, which may last only among outer ones. The lowest of those was then taken, by that method and the potential's vibrations, or by DFT's own where those were in doubt. It's used in every method. The model with no outer waters uses the form from which that cluster was begun, which needn't be its own lowest. Except under its clusters, a species is described below as it is with no outer waters.", "outer_waters": "The learned potential searched about 250 arrangements of the outer waters on that form, and B3LYP-D4 relaxed the whole of the likeliest cluster in which the solute keeps its protons and ligands. Its vibrations are from one-sided differences of DFT's forces, less the potential's estimate of their anharmonic error. A solute X has the chemical potential of X(H₂O)₁₂, less that of (H₂O)₁₂ at a twelfth of the liquid's concentration. One minimum so stands for the liquid's many arrangements. Bound waters may come off as it relaxes, which leaves more than 12 outer ones, and those further ones are subtracted at water's own chemical potential. The solute's conformation isn't searched again among the waters, so it may keep an inner hydrogen bond that they would really open. A free ligand, or an ion with only water's ligands, usually has the mean of two or three independent searches. Any CCSD(T) value with outer waters is ωB97M-V's, plus what CCSD(T) changes in the reaction without them, in which each proton is for this counted as H₃O⁺ less H₂O. There is none if a species has another form among the waters.", "free_energies": "All methods share the terms for nuclear motion: a rigid rotor with B3LYP-D4's unscaled harmonic vibrations, from differences of its forces, with Grimme's free-rotor entropy for modes under about 100 cm⁻¹. Small imaginary wavenumbers, which waters' nearly free turns often give, count as real. The terms include the spin's multiplicity and the symmetry number, which for a complex and its clusters is that of its donors on the nearest ideal polyhedron, halved if it's chiral and its ligand isn't. A linear complex has the whole molecule's, if that is larger. Other forms, conformers and orbital degeneracy aren't counted. Solutes are at 1 mol/L, and water is the pure liquid.", "energies": "Final energies are single points by PySCF, in the def2-TZVPD basis with density fitting, in SMD's continuum of water at 25 °C, with SMD18's radii for Br and I and at least 2 Å for each metal. Elements past Kr have def2's scalar-relativistic core potentials, and there is no other relativity, no spin–orbit coupling and no counterpoise correction. The second continuum is C-PCM, with 1.2 times the van der Waals radii (1.32 Å for H, and at least 2.4 Å for metals) and no surface tensions. The values in a vacuum are on the same structures. There most ions with two or more negative charges don't bind their last electrons, which only the basis holds in.", "water": "With outer waters, a water molecule's chemical potential is the step from (H₂O)₁₂ to (H₂O)₁₃, by the means of about 16 searches of each. Without them, it's that of one molecule in the continuum, at 55.34 mol/L.", "properties": "Charges, spins and Wiberg's bond orders are of ωB97M-V's orbitals in SMD, in intrinsic atomic orbitals that are built on the free atoms' Hartree–Fock orbitals. The frontier levels are that calculation's too, where the lowest empty one is often a diffuse state, and the dipole is about the centre of mass.", "tests": "Of 464 species that were searched again with twice the starts, 13 came out over 14 kJ/mol lower with outer waters, which is 2.5 powers of ten in a constant, and 13 as much higher. The largest fall was 25 kJ/mol. Of 925 searches of outer waters on ions that had several, 1 ended over 25 kJ/mol above their middle one, or the lower of two. Such a stray is left out, but wouldn't be noticed in a complex with a ligand, which nearly always has only one. In 189 reactions with no outer waters, ωB97M-V/def2-QZVPPD was 2.9 kJ/mol from the main method on average (4.2% of their free energies' mean size). In 189 reactions with no outer waters, ωB97M-V by Psi4 was 0.9 kJ/mol from the main method on average (1.3% of their free energies' mean size).", "runs": "The runs below include those on rival forms, whose warnings needn't apply to the forms that are used."}, "results": [{"model": "with 12 outer waters", "equation": "[Bi(H₂O)₈]³⁺ + C₆H₅N₃ ⇌ [Bi(C₆H₅N₃)(H₂O)₇]³⁺ + H₂O", "known_error": "Against 553 binding constants that were measured, or follow from measured constants, ωB97M-V's values with 12 outer waters were 2.5 powers of ten off on average (50% of their mean size), with a mean error of +1.8. The other methods' average misses were: PBE0-D3(BJ) 3.3, r²SCAN-D4 2.9, CCSD(T) 2.5 (on 131). Between like-charged cases that differ only in the ion or the ligand, the 2741 changes were off by 67% of their measured mean size, and 92% of the 1754 of a power of ten or more had the right sign. Within one oxidation state, the 2708 changes were off by 67% of their measured mean size, and 92% of the 1736 of a power of ten or more had the right sign. The check of ωB97M-V, whose marks were 2 powers of ten, 50% and 85%, was missed. For the 270 with a ligand that we class, like this one, as binding by one donor, the mean error was +0.3, with a standard deviation of 1.9. For the 3 with this ion, the mean error was +3.4. Too few have this case's charges or this ligand to give an error for those.", "scatter": "Independent searches of one solute's outer waters scatter by about 6 kJ/mol, which here is a standard deviation of about 1.4 in the value.", "log₁₀ K of binding": {"ωB97M-V": -1.9, "PBE0-D3(BJ)": -2.0, "r²SCAN-D4": -2.5}, "agreement": "The 3 methods agree in sign, and span 0.6, or 32% of ωB97M-V's value. They share the structures and the model of the water, whose errors aren't in that spread."}, {"model": "with no outer waters", "equation": "[Bi(H₂O)₈]³⁺ + C₆H₅N₃ ⇌ [Bi(C₆H₅N₃)(H₂O)₈]³⁺", "known_error": "Against 553 binding constants that were measured, or follow from measured constants, ωB97M-V's values with no outer waters were 9.3 powers of ten off on average (185% of their mean size), with a mean error of +9.3. The other methods' average misses were: PBE0-D3(BJ) 10.0, r²SCAN-D4 10.1, LC-ωPBE-D3(BJ) 10.4, CCSD(T) 9.1 (on 188). Between like-charged cases that differ only in the ion or the ligand, the 2741 changes were off by 121% of their measured mean size, and 93% of the 1754 of a power of ten or more had the right sign. Within one oxidation state, the 2708 changes were off by 120% of their measured mean size, and 93% of the 1736 of a power of ten or more had the right sign. The check of ωB97M-V, whose marks were 2 powers of ten, 50% and 85%, was missed. For the 270 with a ligand that we class, like this one, as binding by one donor, the mean error was +6.9, with a standard deviation of 5.1. For the 3 with this ion, the mean error was +9.9. Too few have this case's charges or this ligand to give an error for those.", "log₁₀ K of binding": {"ωB97M-V": -2.5, "PBE0-D3(BJ)": -2.4, "r²SCAN-D4": -2.2, "LC-ωPBE-D3(BJ)": -2.5}, "agreement": "The 4 methods agree in sign, and span 0.3, or 12% of ωB97M-V's value. They share the structures and the model of the water, whose errors aren't in that spread.", "in_another_continuum": {"ωB97M-V in C-PCM": 1.3}}], "free_energy's_parts_kJ_per_mol": {"ωB97M-V energy in a vacuum": -313.5, "ωB97M-V SMD solvation": 269.1, "B3LYP-D4 nuclear motion, with spin and symmetry": 58.8, "total with no outer waters": 14.4, "ωB97M-V change to the model with outer waters": -3.5, "total with 12 outer waters": 10.9}, "species": [{"species": "[Bi(H₂O)₈]³⁺", "spin": "singlet", "coordination_number": 8, "shape": "square antiprismatic", "bonds_to_the_centre": [{"donor": "H₂O", "B3LYP-D4_lengths_Å": [2.504, 2.509, 2.511, 2.514, 2.514, 2.516, 2.525, 2.53], "ωB97M-V_bond_orders": [0.24, 0.24, 0.23, 0.23, 0.23, 0.23, 0.23, 0.23]}], "ωB97M-V_charges_e": {"Bi": 1.86, "H₂O, on average": 0.14}, "most_positive_proton": {"on": "O", "ωB97M-V_charge_e": 0.435, "B3LYP-D4_bond_length_Å": 0.972}, "ωB97M-V_levels_eV": {"highest filled": -11.112, "lowest empty": 0.342}, "ωB97M-V_dipole_D": 4.78, "ωB97M-V_SMD_solvation_energy_kJ_per_mol": -1848.2, "B3LYP-D4_zero_point_energy_kJ_per_mol": 506.8, "B3LYP-D4_symmetric_stretch_of_the_bonds_to_the_centre_cm⁻¹": 307, "symmetry_number": 8, "searched": {"relaxations by the learned potential": 264, "constitutions ranked by DFT": 14, "forms that DFT began to relax": 6}, "other_forms": [{"form": "[Bi(H₂O)₉]³⁺", "spin": "singlet", "shape": "tricapped trigonal prismatic", "donors": {"H₂O": 9}, "free_energy_above_it_with_no_outer_waters_kJ_per_mol": {"ωB97M-V": 1.1, "PBE0-D3(BJ)": 6.5, "r²SCAN-D4": 0.2, "LC-ωPBE-D3(BJ)": 7.2}}, {"form": "[Bi(H₂O)₇]³⁺", "spin": "singlet", "shape": "capped trigonal prismatic", "donors": {"H₂O": 7}, "free_energy_above_it_with_no_outer_waters_kJ_per_mol": {"ωB97M-V": 16.7, "PBE0-D3(BJ)": 12.4, "r²SCAN-D4": 18.5, "LC-ωPBE-D3(BJ)": 12.3}}], "forms_compared_with_outer_waters": {"about": "Each is from its own search, and as DFT left it. Their free energies are by ωB97M-V and the learned potential's vibrations, and are unsure by about 10 kJ/mol. ", "forms": [{"form": "[Bi(H₂O)₈]³⁺", "spin": "singlet", "shape": "square antiprismatic", "donors": {"H₂O": 8}, "free_energy_kJ_per_mol": 0}, {"form": "[Bi(H₂O)₈]³⁺", "spin": "singlet", "shape": "dodecahedral", "donors": {"H₂O": 8}, "free_energy_kJ_per_mol": 7}]}, "its_clusters_with_outer_waters": [{"hydrogen_bonds_given_to_the_outer_waters": 15, "hydrogen_bonds_taken_from_them": 6, "ωB97M-V_charge_on_them_e": 0.73, "B3LYP-D4_bonds_to_the_centre_Å": {"H₂O": [2.469, 2.471, 2.498, 2.564, 2.564, 2.583, 2.588, 2.599]}, "ωB97M-V_chemical_potential_less_that_with_no_outer_waters_kJ_per_mol": -25.7}, {"hydrogen_bonds_given_to_the_outer_waters": 16, "hydrogen_bonds_taken_from_them": 6, "ωB97M-V_charge_on_them_e": 0.73, "B3LYP-D4_bonds_to_the_centre_Å": {"H₂O": [2.464, 2.497, 2.508, 2.54, 2.566, 2.571, 2.582, 2.61]}, "ωB97M-V_chemical_potential_less_that_with_no_outer_waters_kJ_per_mol": -30.3}]}, {"species": "C₆H₅N₃", "spin": "singlet", "the_ligands'_movable_protons_are_on": {"ring N (like atom 1)": 1}, "most_positive_proton": {"on": "N", "ωB97M-V_charge_e": 0.377, "B3LYP-D4_bond_length_Å": 1.019}, "ωB97M-V_most_negative_donor's_charge_e": -0.27, "ωB97M-V_levels_eV": {"highest filled": -8.981, "lowest empty": 0.652}, "ωB97M-V_dipole_D": 5.94, "ωB97M-V_SMD_solvation_energy_kJ_per_mol": -43.2, "B3LYP-D4_zero_point_energy_kJ_per_mol": 279.1, "symmetry_number": 1, "searched": {"relaxations by the learned potential": 176, "constitutions ranked by DFT": 2, "forms that DFT began to relax": 2}, "its_clusters_with_outer_waters": [{"hydrogen_bonds_given_to_the_outer_waters": 1, "hydrogen_bonds_taken_from_them": 2, "ωB97M-V_charge_on_them_e": -0.08, "ωB97M-V_chemical_potential_less_that_with_no_outer_waters_kJ_per_mol": 19.0}, {"hydrogen_bonds_given_to_the_outer_waters": 1, "hydrogen_bonds_taken_from_them": 2, "ωB97M-V_charge_on_them_e": -0.08, "ωB97M-V_chemical_potential_less_that_with_no_outer_waters_kJ_per_mol": 19.6}, {"hydrogen_bonds_given_to_the_outer_waters": 1, "hydrogen_bonds_taken_from_them": 2, "ωB97M-V_charge_on_them_e": -0.07, "ωB97M-V_chemical_potential_less_that_with_no_outer_waters_kJ_per_mol": 11.4}]}, {"species": "[Bi(C₆H₅N₃)(H₂O)₈]³⁺", "spin": "singlet", "coordination_number": 9, "shape": "tricapped trigonal prismatic", "bonds_to_the_centre": [{"donor": "ring N (like atom 1) of C₆H₅N₃", "B3LYP-D4_lengths_Å": [2.556], "ωB97M-V_bond_orders": [0.29]}, {"donor": "H₂O", "B3LYP-D4_lengths_Å": [2.523, 2.538, 2.549, 2.575, 2.576, 2.587, 2.598, 2.65], "ωB97M-V_bond_orders": [0.23, 0.23, 0.22, 0.2, 0.2, 0.2, 0.19, 0.17]}], "ωB97M-V_charges_e": {"Bi": 1.8, "C₆H₅N₃": 0.23, "H₂O, on average": 0.12}, "the_ligands'_movable_protons_are_on": {"ring N (like atom 1)": 1}, "most_positive_proton": {"on": "O", "ωB97M-V_charge_e": 0.432, "B3LYP-D4_bond_length_Å": 0.972}, "ωB97M-V_levels_eV": {"highest filled": -9.385, "lowest empty": 0.084}, "ωB97M-V_dipole_D": 7.41, "ωB97M-V_SMD_solvation_energy_kJ_per_mol": -1622.3, "B3LYP-D4_zero_point_energy_kJ_per_mol": 796.5, "symmetry_number": 1, "searched": {"relaxations by the learned potential": 220, "constitutions ranked by DFT": 32, "forms that DFT began to relax": 9}, "other_forms": [{"form": "[Bi(C₆H₅N₃)(H₂O)₇]³⁺", "spin": "singlet", "shape": "square antiprismatic", "donors": {"ring N (like atom 1) of C₆H₅N₃": 1, "H₂O": 7}, "the_ligands'_movable_protons_are_on": {"ring N (like atom 1)": 1}, "free_energy_above_it_with_no_outer_waters_kJ_per_mol": {"ωB97M-V": -3.1, "PBE0-D3(BJ)": -8.2, "r²SCAN-D4": -2.0, "LC-ωPBE-D3(BJ)": -10.2}}, {"form": "[Bi(C₆H₅N₃)(H₂O)₆]³⁺", "spin": "singlet", "shape": "capped trigonal prismatic", "donors": {"ring N (like atom 1) of C₆H₅N₃": 1, "H₂O": 6}, "the_ligands'_movable_protons_are_on": {"ring N (like atom 1)": 1}, "free_energy_above_it_with_no_outer_waters_kJ_per_mol": {"ωB97M-V": 5.9, "PBE0-D3(BJ)": -2.7, "r²SCAN-D4": 8.4, "LC-ωPBE-D3(BJ)": -5.1}}], "B3LYP-D4_harmonic_wavenumbers_cm⁻¹": "20i 15 27 34 63 73 81 87 88 94 97 105 107 117 124 126 135 141 143 148 158 177 180 186 194 198 200 213 215 223 227 236 241 245 282 289 313 372 420 424 436 445 446 457 470 472 489 517 532 548 551 556 566 567 580 589 637 644 699 702 774 794 802 884 915 990 1016 1034 1050 1135 1148 1182 1268 1308 1320 1355 1425 1433 1484 1543 1552 1554 1559 1567 1569 1574 1578 1580 1643 1680 3195 3206 3223 3252 3556 3570 3732 3736 3737 3743 3744 3746 3747 3790 3815 3818 3823 3823 3825 3826 3828", "B3LYP-D4_atoms_Å": "Bi 0.000 0.000 0.000; C 1.684 -1.881 4.049; C 2.471 -1.862 5.212; C 3.132 -0.672 5.474; C 3.019 0.459 4.618; C 2.241 0.439 3.473; C 1.563 -0.763 3.195; N 0.727 -1.137 2.170; N 0.355 -2.370 2.341; N 0.909 -2.832 3.451; H 2.554 -2.733 5.863; H 3.761 -0.597 6.364; H 3.566 1.368 4.877; H 2.153 1.304 2.817; O -2.234 -0.446 1.143; O -0.408 -2.485 -0.323; O 2.251 -1.228 -0.419; O 1.963 1.574 0.184; O -0.348 1.754 1.870; O -1.052 2.199 -0.830; O 0.929 0.276 -2.386; O -1.928 -0.322 -1.790; H 0.724 -3.792 3.746; H -2.238 -0.148 2.067; H -2.425 -1.399 1.180; H -0.331 -2.882 0.571; H -1.320 -2.649 -0.611; H 2.944 -0.918 0.186; H 2.185 -2.185 -0.265; H 2.208 1.930 -0.687; H 1.695 2.341 0.718; H -1.122 2.293 1.636; H -0.530 1.414 2.761; H -1.504 1.995 -1.666; H -0.388 2.873 -1.049; H 1.651 -0.371 -2.462; H 0.306 0.060 -3.099; H -2.765 -0.553 -1.356; H -1.748 -1.056 -2.399", "forms_compared_with_outer_waters": {"about": "Each is from its own search, and as DFT left it. Their free energies are by ωB97M-V and the learned potential's vibrations, and are unsure by about 10 kJ/mol. ", "forms": [{"form": "[Bi(C₆H₅N₃)(H₂O)₇]³⁺", "spin": "singlet", "shape": "dodecahedral", "donors": {"ring N (like atom 1) of C₆H₅N₃": 1, "H₂O": 7}, "the_ligands'_movable_protons_are_on": {"ring N (like atom 1)": 1}, "free_energy_kJ_per_mol": 0}, {"form": "[Bi(C₆H₅N₃)(H₂O)₇]³⁺", "spin": "singlet", "shape": "square antiprismatic", "donors": {"ring N (like atom 1) of C₆H₅N₃": 1, "H₂O": 7}, "the_ligands'_movable_protons_are_on": {"ring N (like atom 1)": 1}, "free_energy_kJ_per_mol": 4}]}, "its_clusters_with_outer_waters": [{"its_form_in_this_cluster": {"form": "[Bi(C₆H₅N₃)(H₂O)₇]³⁺", "spin": "singlet", "shape": "dodecahedral", "donors": {"ring N (like atom 1) of C₆H₅N₃": 1, "H₂O": 7}, "the_ligands'_movable_protons_are_on": {"ring N (like atom 1)": 1}}, "hydrogen_bonds_given_to_the_outer_waters": 12, "hydrogen_bonds_taken_from_them": 5, "ωB97M-V_charge_on_them_e": 0.58, "B3LYP-D4_bonds_to_the_centre_Å": {"ring N (like atom 1) of C₆H₅N₃": [2.596], "H₂O": [2.472, 2.512, 2.515, 2.523, 2.536, 2.568, 2.63]}, "ωB97M-V_chemical_potential_less_that_with_no_outer_waters_kJ_per_mol": -14.8}], "the_first_cluster's_B3LYP-D4_atoms_Å": "Bi 0.000 0.000 0.000; C 2.383 -1.421 3.934; C 3.308 -1.238 4.976; C 4.019 -0.049 4.949; C 3.824 0.925 3.930; C 2.910 0.743 2.905; C 2.180 -0.462 2.918; N 1.219 -0.969 2.077; N 0.841 -2.134 2.509; N 1.516 -2.425 3.610; H 3.452 -1.989 5.752; H 4.754 0.150 5.732; H 4.416 1.842 3.962; H 2.762 1.486 2.125; O -2.276 -0.023 1.063; O -0.708 -2.518 0.280; O 1.800 -1.415 -1.162; O 2.100 1.352 -0.443; O -0.011 1.710 1.855; O -0.705 2.160 -0.971; O 1.944 1.741 -3.072; O -1.097 -0.603 -2.181; H 1.348 -3.311 4.089; H -2.105 -0.060 2.035; H -2.764 -0.858 0.821; H -0.403 -2.736 1.186; H -1.700 -2.576 0.282; H 2.672 -1.291 -0.708; H 1.605 -2.381 -1.185; H 2.066 1.550 -1.430; H 2.025 2.211 0.003; H -0.644 2.438 1.645; H -0.396 1.266 2.644; H -0.962 2.208 -1.919; H -1.243 2.779 -0.423; H 2.144 0.851 -3.442; H 1.005 1.879 -3.316; H -2.065 -0.812 -2.143; H -0.694 -1.365 -2.678; O 0.783 -3.935 -1.445; H 1.099 -4.809 -1.173; H 0.132 -3.633 -0.765; O -0.061 -2.609 -3.692; H 0.730 -2.108 -3.987; H 0.269 -3.228 -3.002; O -3.669 -1.456 -2.379; H -3.443 -2.029 -3.159; H -4.369 -0.854 -2.673; O -1.880 3.552 1.005; H -2.791 3.169 1.082; H -1.956 4.510 1.123; O -1.461 0.200 3.677; H -2.060 0.609 4.320; H -1.073 -0.564 4.134; O -3.367 -2.287 0.185; H -3.626 -2.085 -0.745; H -4.083 -2.829 0.596; O 2.200 -0.933 -3.823; H 3.056 -1.270 -4.128; H 2.165 -1.129 -2.854; O 4.105 -0.540 -0.062; H 3.575 0.286 -0.032; H 4.282 -0.761 0.865; O -5.352 -3.795 1.323; H -5.051 -4.670 1.615; H -5.744 -3.395 2.115; O -2.715 -3.025 -4.369; H -2.910 -2.754 -5.279; H -1.748 -2.876 -4.255; O -0.835 1.708 -3.620; H -1.015 0.789 -3.309; H -1.447 1.886 -4.349; O -4.121 2.055 0.986; H -4.660 1.993 1.789; H -3.538 1.260 1.005"}], "run_times": ["a search by a learned potential (OrbMol-v2, with a cheap continuum), with single points by B3LYP-D4 in C-PCM water in PySCF, 3 runs (3 to 28 atoms): 18 to 416 s each on 8 vCPUs (AMD EPYC).", "relaxation of the likeliest forms by B3LYP-D4 in C-PCM water, in PySCF (28 atoms): 1,050 s on 8 vCPUs (AMD EPYC).", "a search by a learned potential (OrbMol-v2, with a cheap continuum), with single points and forces by B3LYP-D4 in C-PCM water in PySCF (28 atoms): 463 s on 8 vCPUs (AMD EPYC).", "relaxation of the likeliest forms by B3LYP-D4 in C-PCM water, in PySCF, 2 runs (3 to 14 atoms): 17 to 103 s each on 4 vCPUs (AMD EPYC).", "vibrations by B3LYP-D4 in C-PCM water, in PySCF, 2 runs (3 to 14 atoms): 5 to 401 s each on 4 vCPUs (AMD EPYC).", "def2-TZVPD single points in PySCF, in four functionals in SMD water, and in ωB97M-V also in C-PCM and a vacuum, 6 runs (3 to 28 atoms): 11 to 861 s each on 4 vCPUs (AMD EPYC, Intel Xeon).", "vibrations by B3LYP-D4 in C-PCM water, in PySCF, 3 runs (22 to 28 atoms): 353 to 807 s each on 16 vCPUs (AMD EPYC, Intel Xeon).", "a search of outer waters by a learned potential (OrbMol-v2, with a cheap continuum), 9 runs (50 to 75 atoms): 1,027 to 2,123 s each on 32 vCPUs (AMD EPYC, Intel Xeon).", "relaxation with outer waters by B3LYP-D4 in C-PCM water, in PySCF, 7 runs (50 to 64 atoms): 621 to 1,197 s each on 16 vCPUs (AMD EPYC, Intel Xeon).", "def2-TZVPD single points in PySCF, in three functionals in SMD water, 4 runs (61 to 64 atoms): 803 to 1,068 s each on 32 vCPUs (AMD EPYC, Intel Xeon).", "vibrations with outer waters by B3LYP-D4 in C-PCM water, in PySCF, 18 runs (50 to 75 atoms): 1,050 to 3,943 s each on 32 vCPUs (AMD EPYC, Intel Xeon).", "def2-TZVPD single points in PySCF, in three functionals in SMD water, 3 runs (50 atoms): 852 to 1,136 s each on 16 vCPUs (AMD EPYC, Intel Xeon).", "a search by a learned potential (OrbMol-v2, with a cheap continuum), with single points and forces by B3LYP-D4 in C-PCM water in PySCF (39 atoms): 1,202 s on 16 vCPUs (Intel Xeon).", "relaxation of the likeliest forms by B3LYP-D4 in C-PCM water, in PySCF (39 atoms): 1,879 s on 16 vCPUs (AMD EPYC).", "def2-TZVPD single points in PySCF, in four functionals in SMD water, and in ωB97M-V also in C-PCM and a vacuum, 2 runs (39 atoms): 794 to 958 s each on 16 vCPUs (AMD EPYC).", "def2-TZVPD single points in PySCF, in four functionals in SMD water, and in ωB97M-V also in C-PCM and a vacuum, 2 runs (33 to 36 atoms): 1,170 to 1,859 s each on 8 vCPUs (AMD EPYC).", "vibrations by B3LYP-D4 in C-PCM water, in PySCF, 3 runs (33 to 39 atoms): 1,280 to 3,240 s each on 32 vCPUs (AMD EPYC).", "relaxation with outer waters by B3LYP-D4 in C-PCM water, in PySCF, 2 runs (72 to 75 atoms): 1,687 to 1,855 s each on 32 vCPUs (AMD EPYC).", "def2-TZVPD single points in PySCF, in three functionals in SMD water, 2 runs (72 to 75 atoms): 1,306 to 1,586 s each on 60 vCPUs (AMD EPYC, Intel Xeon)."]}